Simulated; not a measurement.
{"formula": "YPt6In", "space_group": "P4/mmm", "property": "plasma frequency and Fermi velocity", "method": {"name": "r²SCAN", "program": "The DFT code and BoltzTraP2 26.3.1", "known_error": "In our tests on 28 metals, its plasma frequencies missed the measured ones by 13% in the median and were mostly too high, most of all in the magnets Fe and FeSn, at 1.7 and 2.6 times the measured."}, "notes": ["BoltzTraP2 interpolated the bands from 936 irreducible k-points. The sums over the Fermi surface are at 300 K, without spin–orbit coupling. The plasma frequency is Drude's, unscreened. All electrons are taken to have one mean free path λ, which isn't calculated. Correlations that make electrons heavier are left out."], "structure": {"cell": {"a": 4.067, "c": 8.07}, "sites": [["Y", "1a", 0, 0, 0], ["Pt", "1c", 0.5, 0.5, 0], ["Pt", "1d", 0.5, 0.5, 0.5], ["Pt", "4i", 0, 0.5, 0.2561], ["In", "1b", 0, 0, 0.5]], "relaxed_in": "r²SCAN", "starting_structure": "a calculated one from the Alexandria database"}, "values": {"plasma_frequency_eV": 4.4, "rms_fermi_velocity_1e5_m_per_s": 4.05, "resistivity_times_mean_free_path_1e-16_ohm_m2": 11.9, "lowest_plasma_frequency_eV": 4.13, "highest_plasma_frequency_eV": 4.53, "resistivity_times_mean_free_path_along_best_axis_1e-16_ohm_m2": 11.5, "resistivity_times_mean_free_path_along_worst_axis_1e-16_ohm_m2": 13.0}, "ground_state": {"method": "r²SCAN", "program": "dft", "energy_above_hull_meV_per_atom": 0, "magnetic_order": "none"}, "notes_on_the_results": {"notes": ["The plasma frequency is 4.53 eV in the ab plane and 4.13 along c, with a root mean square of 4.40. On their own k-mesh, these sums have 0.75 states per eV and atom at the Fermi level.", "The resistivity times λ is 11.5 × 10⁻¹⁶ Ω m² in the ab plane and 13.0 along c, with a harmonic mean of 11.9."]}, "run_times": {"this_property": ["r²SCAN single point with band energies, 2 runs (8 atoms, 384 k-points): 14 s (bands at 65 k-points) and 18 s (bands at 160 k-points) on 4 vCPUs (AMD EPYC).", "r²SCAN single point with band energies, 5 runs (8 atoms, 384 k-points): from 9 s (bands at 369 k-points) to 16 s (bands at 936 k-points) on 16 vCPUs (AMD EPYC), summing to 66 s.", "BoltzTraP2, band interpolation and Boltzmann transport, 4 runs (8 atoms, 8 bands): from 6 s (65 irreducible k-points) to 12 s (936 irreducible k-points) on 4 vCPUs, summing to 33 s.", "Together these used 22 vCPU-minutes."]}}